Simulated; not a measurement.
{"material": "amorphous Zr₀.₈Y₀.₂O₁.₉ on 4H-SiC", "family": "amorphous insulators on GaN and silicon carbide", "design": {"channel": "4H-SiC", "host": "Zr", "guest": "Y", "share": 0.2, "nitrogen": 0}, "what": "one periodic stack of amorphous Zr₀.₈Y₀.₂O₁.₉ and 4H-SiC(0001), with two interfaces", "formula": "Y6Zr24C120H24O69Si120", "method": "Quenched from the melt with the learned potential PET-MAD, and partly relaxed in r²SCAN with the channel's inner planes held. The barriers use this stack's line-up, HSE06 edges for the channel, and dielectric-dependent PBE0 edges for the vibrating glass. The channel is two mirrored halves, whose backs are capped with hydrogen and face each other across a gap.", "check_against_measurements": {"summary": "Barriers for holes were compared with 18 photoemission values from three groups, mostly of simple oxides on GaN. A change of insulator within one group's values was 0.63 eV off, against 1.03 eV for predicting no change, but among the metal oxides alone it was hardly better than predicting no change. Barriers for electrons failed the same check (1.6 eV off, no better than no change), and oxynitrides, the interface's own dipole and the other properties are unchecked.", "properties": {"barrier for holes": {"bar": "missed, with an error in a change of 0.63 eV, where 0.5 was allowed and predicting no change gives 1.03", "least_change_taken_as_resolved": "0.65 eV"}}, "failed": {"barrier for electrons": "an error in a change of 1.63 eV, against a bar of 0.50 and 1.60 for predicting no change"}}, "known_limit": "Against 12 measured cases on GaN and SiC, ten of this method's conduction edges were within about 0.8 eV, as often high as low. MgO's was about 3 eV too low, and that of an oxide of Al and Ti 1.5 eV too high. So a change in the barrier for electrons between insulators was no better than predicting none.", "caveats": ["By our own rule, a cell is partly crystallised if its cations' strongest Bragg peak is over half a perfect crystal's. Glassy ones have 0.15 to 0.4 of it, and some lie between.", "The hybrid's gaps of these glasses can miss those of real films by about 2 eV either way. Silica's is 9.9 eV against a measured 8.9 (Afanas'ev and Stesmans, 2000), and MgO's barriers on GaN are 2.3 eV for holes and 0.1 for electrons, against a measured 1.2 and 2.8 (Supardan and colleagues, 2019)."], "quench_ps": 13.8, "partly_crystallised": false, "strongest_bragg_peak_of_the_cations": 0.388, "barriers_ev": {"electrons": 0.398, "holes": 2.058}, "r2scan_gap_at_one_k_point_ev": 2.577, "largest_force_left_ev_angstrom": 0.08, "structure_from_learned_potential": {"lattice_angstrom": [[9.228, 5.328, 0.0], [-9.228, 5.328, 0.0], [0.0, 0.0, 44.128]], "sites_fractional": [["Si", 0.0053, 0.5058, 0.6209], ["Si", 0.1721, 0.8369, 0.6224], ["Si", 0.0023, 0.0018, 0.6221], ["Si", 0.1658, 0.3332, 0.6211], ["Si", 0.3371, 0.6709, 0.6211], ["Si", 0.3348, 0.171, 0.621], ["Si", 0.4997, 0.5028, 0.6227], ["Si", 0.6673, 0.8377, 0.6223], ["Si", 0.504, 0.0096, 0.6203], ["Si", 0.669, 0.3374, 0.6206], ["Si", 0.8309, 0.6703, 0.6226], ["Si", 0.8385, 0.1692, 0.6215], ["C", 0.1708, 0.6712, 0.607], ["C", 0.3345, 0.0037, 0.6069], ["C", 0.1674, 0.1681, 0.6069], ["C", 0.3333, 0.5018, 0.6076], ["C", 0.5016, 0.8392, 0.6073], ["C", 0.502, 0.3372, 0.6071], ["C", 0.6661, 0.6695, 0.6074], ["C", 0.8358, 0.002, 0.6074], ["C", 0.672, 0.1717, 0.6069], ["C", 0.836, 0.505, 0.6078], ["C", 0.0024, 0.8343, 0.6085], ["C", 0.0018, 0.337, 0.6066], ["Si", 0.1674, 0.6675, 0.5641], ["Si", 0.333, 0.0003, 0.5641], ["Si", 0.1666, 0.1667, 0.5641], ["Si", 0.3334, 0.5003, 0.5644], ["Si", 0.5003, 0.8342, 0.5642], ["Si", 0.5004, 0.3343, 0.5642], ["Si", 0.6665, 0.667, 0.5646], ["Si", 0.8337, 0.0001, 0.5644], ["Si", 0.6677, 0.1674, 0.5639], ["Si", 0.8336, 0.501, 0.5644], ["Si", 0.0003, 0.8334, 0.5648], ["Si", 0.0002, 0.3339, 0.564], ["C", 0.1667, 0.5, 0.5498], ["C", 0.3333, 0.8333, 0.5498], ["C", 0.1667, 1.0, 0.5498], ["C", 0.3333, 0.3333, 0.5498], ["C", 0.5, 0.6667, 0.5498], ["C", 0.5, 0.1667, 0.5498], ["C", 0.6667, 0.5, 0.5498], ["C", 0.8333, 0.8333, 0.5498], ["C", 0.6667, 1.0, 0.5498], ["C", 0.8333, 0.3333, 0.5498], ["C", 0.0, 0.6667, 0.5498], ["C", 0.0, 0.1667, 0.5498], ["Si", 0.1667, 0.5, 0.5069], ["Si", 0.3333, 0.8333, 0.5069], ["Si", 0.1667, 1.0, 0.5069], ["Si", 0.3333, 0.3333, 0.5069], ["Si", 0.5, 0.6667, 0.5069], ["Si", 0.5, 0.1667, 0.5069], ["Si", 0.6667, 0.5, 0.5069], ["Si", 0.8333, 0.8333, 0.5069], ["Si", 0.6667, 1.0, 0.5069], ["Si", 0.8333, 0.3333, 0.5069], ["Si", 0.0, 0.6667, 0.5069], ["Si", 0.0, 0.1667, 0.5069], ["C", 0.1667, 0.6667, 0.4926], ["C", 0.3333, 0.0, 0.4926], ["C", 0.1667, 0.1667, 0.4926], ["C", 0.3333, 0.5, 0.4926], ["C", 0.5, 0.8333, 0.4926], ["C", 0.5, 0.3333, 0.4926], ["C", 0.6667, 0.6667, 0.4926], ["C", 0.8333, 0.0, 0.4926], ["C", 0.6667, 0.1667, 0.4926], ["C", 0.8333, 0.5, 0.4926], ["C", 0.0, 0.8333, 0.4926], ["C", 0.0, 0.3333, 0.4926], ["Si", 0.1667, 0.6667, 0.4498], ["Si", 0.3333, 0.0, 0.4498], ["Si", 0.1667, 0.1667, 0.4498], ["Si", 0.3333, 0.5, 0.4498], ["Si", 0.5, 0.8333, 0.4498], ["Si", 0.5, 0.3333, 0.4498], ["Si", 0.6667, 0.6667, 0.4498], ["Si", 0.8333, 0.0, 0.4498], ["Si", 0.6667, 0.1667, 0.4498], ["Si", 0.8333, 0.5, 0.4498], ["Si", 0.0, 0.8333, 0.4498], ["Si", 0.0, 0.3333, 0.4498], ["C", 1.0, 0.5, 0.4357], ["C", 0.1667, 0.8333, 0.4357], ["C", 0.0, 0.0, 0.4357], ["C", 0.1667, 0.3333, 0.4357], ["C", 0.3333, 0.6667, 0.4357], ["C", 0.3333, 0.1667, 0.4357], ["C", 0.5, 0.5, 0.4357], ["C", 0.6667, 0.8333, 0.4357], ["C", 0.5, 1.0, 0.4357], ["C", 0.6667, 0.3333, 0.4357], ["C", 0.8333, 0.6667, 0.4357], ["C", 0.8333, 0.1667, 0.4357], ["Si", 1.0, 0.5, 0.3928], ["Si", 0.1667, 0.8333, 0.3928], ["Si", 0.0, 0.0, 0.3928], ["Si", 0.1667, 0.3333, 0.3928], ["Si", 0.3333, 0.6667, 0.3928], ["Si", 0.3333, 0.1667, 0.3928], ["Si", 0.5, 0.5, 0.3928], ["Si", 0.6667, 0.8333, 0.3928], ["Si", 0.5, 1.0, 0.3928], ["Si", 0.6667, 0.3333, 0.3928], ["Si", 0.8333, 0.6667, 0.3928], ["Si", 0.8333, 0.1667, 0.3928], ["C", 0.1667, 0.6667, 0.3785], ["C", 0.3333, 0.0, 0.3785], ["C", 0.1667, 0.1667, 0.3785], ["C", 0.3333, 0.5, 0.3785], ["C", 0.5, 0.8333, 0.3785], ["C", 0.5, 0.3333, 0.3785], ["C", 0.6667, 0.6667, 0.3785], ["C", 0.8333, 0.0, 0.3785], ["C", 0.6667, 0.1667, 0.3785], ["C", 0.8333, 0.5, 0.3785], ["C", 0.0, 0.8333, 0.3785], ["C", 0.0, 0.3333, 0.3785], ["H", 0.1667, 0.6667, 0.3542], ["H", 0.3333, 0.0, 0.3542], ["H", 0.1667, 0.1667, 0.3542], ["H", 0.3333, 0.5, 0.3542], ["H", 0.5, 0.8333, 0.3542], ["H", 0.5, 0.3333, 0.3542], ["H", 0.6667, 0.6667, 0.3542], ["H", 0.8333, 0.0, 0.3542], ["H", 0.6667, 0.1667, 0.3542], ["H", 0.8333, 0.5, 0.3542], ["H", 0.0, 0.8333, 0.3542], ["H", 0.0, 0.3333, 0.3542], ["Si", 0.9958, 0.4986, 0.0016], ["Si", 0.1632, 0.8307, 0.9997], ["Si", 0.9967, 0.9983, 1.0], ["Si", 0.1639, 0.3338, 0.0004], ["Si", 0.332, 0.6663, 0.0017], ["Si", 0.3285, 0.1594, 0.9998], ["Si", 0.4951, 0.4934, 0.9982], ["Si", 0.6637, 0.8302, 0.9998], ["Si", 0.5014, 0.9978, 0.9994], ["Si", 0.6693, 0.3318, 0.9989], ["Si", 0.8308, 0.6639, 0.9995], ["Si", 0.8308, 0.1659, 0.0007], ["C", 0.1642, 0.6651, 0.0146], ["C", 0.3326, 0.996, 0.0137], ["C", 0.1644, 0.1659, 0.014], ["C", 0.3321, 0.4983, 0.014], ["C", 0.4989, 0.832, 0.0147], ["C", 0.4989, 0.3288, 0.0127], ["C", 0.6626, 0.6621, 0.013], ["C", 0.8307, 0.9983, 0.0139], ["C", 0.6651, 0.1654, 0.0142], ["C", 0.8303, 0.4984, 0.0148], ["C", 0.997, 0.832, 0.0139], ["C", 0.9976, 0.332, 0.0148], ["Si", 0.1663, 0.6667, 0.0573], ["Si", 0.3334, 0.9993, 0.0568], ["Si", 0.1663, 0.1666, 0.0569], ["Si", 0.3335, 0.4996, 0.057], ["Si", 0.4999, 0.8334, 0.0572], ["Si", 0.5001, 0.3327, 0.0563], ["Si", 0.6657, 0.6655, 0.0564], ["Si", 0.8329, 0.9996, 0.057], ["Si", 0.6662, 0.1666, 0.057], ["Si", 0.8324, 0.4996, 0.0572], ["Si", 0.9994, 0.8331, 0.0569], ["Si", 0.9996, 0.333, 0.0574], ["C", 0.1667, 0.5, 0.0712], ["C", 0.3333, 0.8333, 0.0712], ["C", 0.1667, 1.0, 0.0712], ["C", 0.3333, 0.3333, 0.0712], ["C", 0.5, 0.6667, 0.0712], ["C", 0.5, 0.1667, 0.0712], ["C", 0.6667, 0.5, 0.0712], ["C", 0.8333, 0.8333, 0.0712], ["C", 0.6667, 1.0, 0.0712], ["C", 0.8333, 0.3333, 0.0712], ["C", 0.0, 0.6667, 0.0712], ["C", 0.0, 0.1667, 0.0712], ["Si", 0.1667, 0.5, 0.1141], ["Si", 0.3333, 0.8333, 0.1141], ["Si", 0.1667, 1.0, 0.1141], ["Si", 0.3333, 0.3333, 0.1141], ["Si", 0.5, 0.6667, 0.1141], ["Si", 0.5, 0.1667, 0.1141], ["Si", 0.6667, 0.5, 0.1141], ["Si", 0.8333, 0.8333, 0.1141], ["Si", 0.6667, 1.0, 0.1141], ["Si", 0.8333, 0.3333, 0.1141], ["Si", 0.0, 0.6667, 0.1141], ["Si", 0.0, 0.1667, 0.1141], ["C", 0.1667, 0.6667, 0.1284], ["C", 0.3333, 0.0, 0.1284], ["C", 0.1667, 0.1667, 0.1284], ["C", 0.3333, 0.5, 0.1284], ["C", 0.5, 0.8333, 0.1284], ["C", 0.5, 0.3333, 0.1284], ["C", 0.6667, 0.6667, 0.1284], ["C", 0.8333, 0.0, 0.1284], ["C", 0.6667, 0.1667, 0.1284], ["C", 0.8333, 0.5, 0.1284], ["C", 0.0, 0.8333, 0.1284], ["C", 0.0, 0.3333, 0.1284], ["Si", 0.1667, 0.6667, 0.1712], ["Si", 0.3333, 0.0, 0.1712], ["Si", 0.1667, 0.1667, 0.1712], ["Si", 0.3333, 0.5, 0.1712], ["Si", 0.5, 0.8333, 0.1712], ["Si", 0.5, 0.3333, 0.1712], ["Si", 0.6667, 0.6667, 0.1712], ["Si", 0.8333, 0.0, 0.1712], ["Si", 0.6667, 0.1667, 0.1712], ["Si", 0.8333, 0.5, 0.1712], ["Si", 0.0, 0.8333, 0.1712], ["Si", 0.0, 0.3333, 0.1712], ["C", 1.0, 0.5, 0.1853], ["C", 0.1667, 0.8333, 0.1853], ["C", 0.0, 0.0, 0.1853], ["C", 0.1667, 0.3333, 0.1853], ["C", 0.3333, 0.6667, 0.1853], ["C", 0.3333, 0.1667, 0.1853], ["C", 0.5, 0.5, 0.1853], ["C", 0.6667, 0.8333, 0.1853], ["C", 0.5, 1.0, 0.1853], ["C", 0.6667, 0.3333, 0.1853], ["C", 0.8333, 0.6667, 0.1853], ["C", 0.8333, 0.1667, 0.1853], ["Si", 1.0, 0.5, 0.2282], ["Si", 0.1667, 0.8333, 0.2282], ["Si", 0.0, 0.0, 0.2282], ["Si", 0.1667, 0.3333, 0.2282], ["Si", 0.3333, 0.6667, 0.2282], ["Si", 0.3333, 0.1667, 0.2282], ["Si", 0.5, 0.5, 0.2282], ["Si", 0.6667, 0.8333, 0.2282], ["Si", 0.5, 1.0, 0.2282], ["Si", 0.6667, 0.3333, 0.2282], ["Si", 0.8333, 0.6667, 0.2282], ["Si", 0.8333, 0.1667, 0.2282], ["C", 0.1667, 0.6667, 0.2425], ["C", 0.3333, 0.0, 0.2425], ["C", 0.1667, 0.1667, 0.2425], ["C", 0.3333, 0.5, 0.2425], ["C", 0.5, 0.8333, 0.2425], ["C", 0.5, 0.3333, 0.2425], ["C", 0.6667, 0.6667, 0.2425], ["C", 0.8333, 0.0, 0.2425], ["C", 0.6667, 0.1667, 0.2425], ["C", 0.8333, 0.5, 0.2425], ["C", 0.0, 0.8333, 0.2425], ["C", 0.0, 0.3333, 0.2425], ["H", 0.1667, 0.6667, 0.2668], ["H", 0.3333, 0.0, 0.2668], ["H", 0.1667, 0.1667, 0.2668], ["H", 0.3333, 0.5, 0.2668], ["H", 0.5, 0.8333, 0.2668], ["H", 0.5, 0.3333, 0.2668], ["H", 0.6667, 0.6667, 0.2668], ["H", 0.8333, 0.0, 0.2668], ["H", 0.6667, 0.1667, 0.2668], ["H", 0.8333, 0.5, 0.2668], ["H", 0.0, 0.8333, 0.2668], ["H", 0.0, 0.3333, 0.2668], ["Zr", 0.738, 0.4759, 0.7454], ["O", 0.6595, 0.8377, 0.6588], ["Zr", 0.8256, 0.5156, 0.9309], ["O", 0.0873, 0.3578, 0.9092], ["O", 0.5815, 0.9531, 0.776], ["Zr", 0.3742, 0.3063, 0.9303], ["O", 0.8487, 0.0173, 0.7182], ["O", 0.3097, 0.1424, 0.9629], ["O", 0.5055, 0.2366, 0.9166], ["Zr", 0.4928, 0.2041, 0.6881], ["O", 0.6713, 0.3314, 0.6584], ["O", 0.4261, 0.4046, 0.8878], ["O", 0.3219, 0.6552, 0.9066], ["O", 0.3403, 0.6792, 0.659], ["O", 0.6753, 0.204, 0.7099], ["O", 0.2319, 0.9004, 0.8988], ["Zr", 0.389, 0.9364, 0.8677], ["Zr", 0.3789, 0.8588, 0.6862], ["Zr", 0.4036, 0.5889, 0.8696], ["O", 0.8459, 0.5694, 0.7851], ["O", 0.8606, 0.7255, 0.8419], ["O", 0.9962, 0.3179, 0.7088], ["O", 0.211, 0.8279, 0.8409], ["Zr", 0.8042, 0.3793, 0.8088], ["Zr", 0.8961, 0.9033, 0.7529], ["O", 0.5872, 0.7298, 0.9014], ["O", 0.4741, 0.4685, 0.9613], ["O", 0.1665, 0.1501, 0.916], ["Zr", 0.7016, 0.6219, 0.8092], ["O", 0.0695, 0.947, 0.721], ["O", 0.9801, 0.5113, 0.8367], ["Zr", 0.7637, 0.7835, 0.875], ["Y", 0.2292, 0.4943, 0.6937], ["O", 0.854, 0.1794, 0.6588], ["Y", 0.2234, 0.6533, 0.8175], ["O", 0.8231, 0.675, 0.6602], ["Y", 0.0256, 0.7208, 0.8689], ["O", 0.2458, 0.7011, 0.7161], ["O", 0.3299, 0.6684, 0.9641], ["Y", 0.9632, 0.3348, 0.8677], ["O", 0.9922, 0.5007, 0.9643], ["Zr", 0.9918, 0.1658, 0.9337], ["O", 0.2208, 0.2863, 0.7157], ["Zr", 0.668, 0.1558, 0.9281], ["Zr", 0.0315, 0.1501, 0.6917], ["O", 0.7652, 0.3277, 0.8981], ["O", 0.8281, 0.1194, 0.9068], ["O", 0.1551, 0.3221, 0.6583], ["Zr", 0.2294, 0.9867, 0.7543], ["O", 0.5438, 0.3784, 0.7178], ["O", 0.6648, 0.4143, 0.8314], ["Zr", 0.5021, 0.8028, 0.9329], ["O", 0.5432, 0.8938, 0.7177], ["O", 0.0114, 0.5115, 0.6584], ["Y", 0.6296, 0.6764, 0.6901], ["Zr", 0.1273, 0.947, 0.9299], ["O", 0.8305, 0.6514, 0.9626], ["O", 0.1857, 0.8341, 0.6602], ["O", 0.0188, 0.5814, 0.9084], ["O", 0.3352, 0.1938, 0.764], ["O", 0.9505, 0.8449, 0.9019], ["O", 0.7831, 0.9435, 0.8496], ["Zr", 0.7403, 0.9953, 0.8088], ["O", 0.2766, 0.8341, 0.7729], ["O", 0.6533, 0.8276, 0.963], ["O", 0.4945, 0.5053, 0.6595], ["O", 0.8144, 0.2079, 0.8278], ["O", 0.5766, 0.4953, 0.7725], ["O", 0.5198, 0.9975, 0.9623], ["O", 0.5829, 0.6246, 0.8453], ["O", 0.8856, 0.5187, 0.7128], ["O", 0.2078, 0.4796, 0.851], ["O", 0.155, 0.3422, 0.9628], ["O", 0.0545, 0.9323, 0.7794], ["O", 0.6929, 0.3339, 0.9613], ["Zr", 0.3961, 0.758, 0.7529], ["O", 0.4246, 0.7751, 0.8479], ["Zr", 0.3932, 0.3875, 0.7453], ["O", 0.8327, 0.1712, 0.9631], ["O", 0.7429, 0.2969, 0.7662], ["O", 0.996, 0.0044, 0.9624], ["Y", 0.9949, 0.7422, 0.6928], ["Zr", 0.7125, 0.0793, 0.74], ["O", 0.3451, 0.1779, 0.6581], ["O", 0.3314, 0.5985, 0.7815], ["O", 0.7364, 0.5562, 0.8954], ["Zr", 0.1525, 0.5338, 0.9338], ["O", 0.5309, 0.969, 0.9053], ["O", 0.4955, 0.1425, 0.8579], ["O", 0.4293, 0.5836, 0.7229], ["O", 0.3639, 0.0185, 0.7125], ["O", 0.0084, 0.0066, 0.6593], ["Zr", 0.5828, 0.3481, 0.8751], ["O", 0.1545, 0.8305, 0.9629], ["Zr", 0.8561, 0.3468, 0.6847], ["O", 0.5027, 0.0286, 0.6579], ["O", 0.8664, 0.082, 0.7731], ["O", 0.7426, 0.81, 0.7894], ["O", 0.7947, 0.7045, 0.7284]]}, "structure_after_r2scan": {"lattice_angstrom": [[9.228, 5.328, 0.0], [-9.228, 5.328, 0.0], [0.0, 0.0, 44.128]], "sites_fractional": [["Si", 0.0039, 0.5037, 0.6205], ["Si", 0.171, 0.8351, 0.622], ["Si", 0.0016, 0.001, 0.6218], ["Si", 0.1648, 0.3312, 0.6209], ["Si", 0.3359, 0.6694, 0.6207], ["Si", 0.3345, 0.1697, 0.6207], ["Si", 0.4989, 0.5013, 0.6223], ["Si", 0.6664, 0.8358, 0.6222], ["Si", 0.5029, 0.0076, 0.6201], ["Si", 0.6682, 0.3356, 0.6204], ["Si", 0.8308, 0.6689, 0.6222], ["Si", 0.837, 0.1678, 0.6211], ["C", 0.1694, 0.6694, 0.6068], ["C", 0.3337, 0.0024, 0.6068], ["C", 0.1672, 0.1669, 0.6068], ["C", 0.3325, 0.5004, 0.6075], ["C", 0.5011, 0.8378, 0.6072], ["C", 0.5017, 0.3361, 0.607], ["C", 0.6658, 0.6681, 0.6073], ["C", 0.8348, 0.0006, 0.6074], ["C", 0.6706, 0.17, 0.6067], ["C", 0.835, 0.5034, 0.6076], ["C", 0.0018, 0.8336, 0.6083], ["C", 0.0013, 0.3355, 0.6065], ["Si", 0.1671, 0.6671, 0.564], ["Si", 0.3329, 0.0, 0.564], ["Si", 0.1666, 0.1665, 0.5641], ["Si", 0.333, 0.4999, 0.5644], ["Si", 0.5002, 0.8341, 0.5642], ["Si", 0.5004, 0.3341, 0.5642], ["Si", 0.6665, 0.6667, 0.5645], ["Si", 0.8335, 0.9998, 0.5644], ["Si", 0.6674, 0.1671, 0.5639], ["Si", 0.8333, 0.5007, 0.5643], ["Si", 0.0002, 0.8332, 0.5647], ["Si", 0.0003, 0.3337, 0.564], ["C", 0.1667, 0.5, 0.5498], ["C", 0.3333, 0.8333, 0.5498], ["C", 0.1667, 1.0, 0.5498], ["C", 0.3333, 0.3333, 0.5498], ["C", 0.5, 0.6667, 0.5498], ["C", 0.5, 0.1667, 0.5498], ["C", 0.6667, 0.5, 0.5498], ["C", 0.8333, 0.8333, 0.5498], ["C", 0.6667, 1.0, 0.5498], ["C", 0.8333, 0.3333, 0.5498], ["C", 0.0, 0.6667, 0.5498], ["C", 0.0, 0.1667, 0.5498], ["Si", 0.1667, 0.5, 0.5069], ["Si", 0.3333, 0.8333, 0.5069], ["Si", 0.1667, 1.0, 0.5069], ["Si", 0.3333, 0.3333, 0.5069], ["Si", 0.5, 0.6667, 0.5069], ["Si", 0.5, 0.1667, 0.5069], ["Si", 0.6667, 0.5, 0.5069], ["Si", 0.8333, 0.8333, 0.5069], ["Si", 0.6667, 1.0, 0.5069], ["Si", 0.8333, 0.3333, 0.5069], ["Si", 0.0, 0.6667, 0.5069], ["Si", 0.0, 0.1667, 0.5069], ["C", 0.1667, 0.6667, 0.4926], ["C", 0.3333, 0.0, 0.4926], ["C", 0.1667, 0.1667, 0.4926], ["C", 0.3333, 0.5, 0.4926], ["C", 0.5, 0.8333, 0.4926], ["C", 0.5, 0.3333, 0.4926], ["C", 0.6667, 0.6667, 0.4926], ["C", 0.8333, 0.0, 0.4926], ["C", 0.6667, 0.1667, 0.4926], ["C", 0.8333, 0.5, 0.4926], ["C", 0.0, 0.8333, 0.4926], ["C", 0.0, 0.3333, 0.4926], ["Si", 0.1667, 0.6667, 0.4498], ["Si", 0.3333, 0.0, 0.4498], ["Si", 0.1667, 0.1667, 0.4498], ["Si", 0.3333, 0.5, 0.4498], ["Si", 0.5, 0.8333, 0.4498], ["Si", 0.5, 0.3333, 0.4498], ["Si", 0.6667, 0.6667, 0.4498], ["Si", 0.8333, 0.0, 0.4498], ["Si", 0.6667, 0.1667, 0.4498], ["Si", 0.8333, 0.5, 0.4498], ["Si", 0.0, 0.8333, 0.4498], ["Si", 0.0, 0.3333, 0.4498], ["C", 1.0, 0.5, 0.4357], ["C", 0.1667, 0.8333, 0.4357], ["C", 0.0, 0.0, 0.4357], ["C", 0.1667, 0.3333, 0.4357], ["C", 0.3333, 0.6667, 0.4357], ["C", 0.3333, 0.1667, 0.4357], ["C", 0.5, 0.5, 0.4357], ["C", 0.6667, 0.8333, 0.4357], ["C", 0.5, 1.0, 0.4357], ["C", 0.6667, 0.3333, 0.4357], ["C", 0.8333, 0.6667, 0.4357], ["C", 0.8333, 0.1667, 0.4357], ["Si", 1.0, 0.5, 0.3928], ["Si", 0.1667, 0.8333, 0.3928], ["Si", 0.0, 0.0, 0.3928], ["Si", 0.1667, 0.3333, 0.3928], ["Si", 0.3333, 0.6667, 0.3928], ["Si", 0.3333, 0.1667, 0.3928], ["Si", 0.5, 0.5, 0.3928], ["Si", 0.6667, 0.8333, 0.3928], ["Si", 0.5, 1.0, 0.3928], ["Si", 0.6667, 0.3333, 0.3928], ["Si", 0.8333, 0.6667, 0.3928], ["Si", 0.8333, 0.1667, 0.3928], ["C", 0.1667, 0.6667, 0.3785], ["C", 0.3333, 0.0, 0.3785], ["C", 0.1667, 0.1667, 0.3785], ["C", 0.3333, 0.5, 0.3785], ["C", 0.5, 0.8333, 0.3785], ["C", 0.5, 0.3333, 0.3785], ["C", 0.6667, 0.6667, 0.3785], ["C", 0.8333, 0.0, 0.3785], ["C", 0.6667, 0.1667, 0.3785], ["C", 0.8333, 0.5, 0.3785], ["C", 0.0, 0.8333, 0.3785], ["C", 0.0, 0.3333, 0.3785], ["H", 0.1667, 0.6667, 0.3542], ["H", 0.3333, 0.0, 0.3542], ["H", 0.1667, 0.1667, 0.3542], ["H", 0.3333, 0.5, 0.3542], ["H", 0.5, 0.8333, 0.3542], ["H", 0.5, 0.3333, 0.3542], ["H", 0.6667, 0.6667, 0.3542], ["H", 0.8333, 0.0, 0.3542], ["H", 0.6667, 0.1667, 0.3542], ["H", 0.8333, 0.5, 0.3542], ["H", 0.0, 0.8333, 0.3542], ["H", 0.0, 0.3333, 0.3542], ["Si", 0.9962, 0.498, 0.0013], ["Si", 0.1637, 0.8301, 0.9995], ["Si", 0.9968, 0.9975, 0.9997], ["Si", 0.1644, 0.3333, 0.0004], ["Si", 0.3322, 0.6654, 0.0016], ["Si", 0.3285, 0.1588, 0.9997], ["Si", 0.4953, 0.4929, 0.9982], ["Si", 0.6638, 0.8293, 0.9996], ["Si", 0.5013, 0.9973, 0.9992], ["Si", 0.6695, 0.3316, 0.9989], ["Si", 0.8311, 0.6637, 0.9994], ["Si", 0.8308, 0.1649, 0.0004], ["C", 0.1645, 0.6645, 0.0144], ["C", 0.3328, 0.9956, 0.0135], ["C", 0.1646, 0.1653, 0.0138], ["C", 0.3324, 0.498, 0.014], ["C", 0.4989, 0.8314, 0.0145], ["C", 0.499, 0.3283, 0.0125], ["C", 0.663, 0.6617, 0.0129], ["C", 0.8308, 0.9976, 0.0137], ["C", 0.6653, 0.165, 0.0139], ["C", 0.8309, 0.4983, 0.0145], ["C", 0.9975, 0.8316, 0.0137], ["C", 0.9976, 0.3314, 0.0145], ["Si", 0.1662, 0.6666, 0.0572], ["Si", 0.3335, 0.9991, 0.0566], ["Si", 0.1662, 0.1665, 0.0568], ["Si", 0.3335, 0.4995, 0.057], ["Si", 0.4998, 0.8332, 0.0571], ["Si", 0.5001, 0.3324, 0.0563], ["Si", 0.6657, 0.6654, 0.0564], ["Si", 0.8328, 0.9994, 0.0568], ["Si", 0.6662, 0.1665, 0.0569], ["Si", 0.8325, 0.4995, 0.0571], ["Si", 0.9994, 0.8331, 0.0567], ["Si", 0.9994, 0.3328, 0.0572], ["C", 0.1667, 0.5, 0.0712], ["C", 0.3333, 0.8333, 0.0712], ["C", 0.1667, 1.0, 0.0712], ["C", 0.3333, 0.3333, 0.0712], ["C", 0.5, 0.6667, 0.0712], ["C", 0.5, 0.1667, 0.0712], ["C", 0.6667, 0.5, 0.0712], ["C", 0.8333, 0.8333, 0.0712], ["C", 0.6667, 1.0, 0.0712], ["C", 0.8333, 0.3333, 0.0712], ["C", 0.0, 0.6667, 0.0712], ["C", 0.0, 0.1667, 0.0712], ["Si", 0.1667, 0.5, 0.1141], ["Si", 0.3333, 0.8333, 0.1141], ["Si", 0.1667, 1.0, 0.1141], ["Si", 0.3333, 0.3333, 0.1141], ["Si", 0.5, 0.6667, 0.1141], ["Si", 0.5, 0.1667, 0.1141], ["Si", 0.6667, 0.5, 0.1141], ["Si", 0.8333, 0.8333, 0.1141], ["Si", 0.6667, 1.0, 0.1141], ["Si", 0.8333, 0.3333, 0.1141], ["Si", 0.0, 0.6667, 0.1141], ["Si", 0.0, 0.1667, 0.1141], ["C", 0.1667, 0.6667, 0.1284], ["C", 0.3333, 0.0, 0.1284], ["C", 0.1667, 0.1667, 0.1284], ["C", 0.3333, 0.5, 0.1284], ["C", 0.5, 0.8333, 0.1284], ["C", 0.5, 0.3333, 0.1284], ["C", 0.6667, 0.6667, 0.1284], ["C", 0.8333, 0.0, 0.1284], ["C", 0.6667, 0.1667, 0.1284], ["C", 0.8333, 0.5, 0.1284], ["C", 0.0, 0.8333, 0.1284], ["C", 0.0, 0.3333, 0.1284], ["Si", 0.1667, 0.6667, 0.1712], ["Si", 0.3333, 0.0, 0.1712], ["Si", 0.1667, 0.1667, 0.1712], ["Si", 0.3333, 0.5, 0.1712], ["Si", 0.5, 0.8333, 0.1712], ["Si", 0.5, 0.3333, 0.1712], ["Si", 0.6667, 0.6667, 0.1712], ["Si", 0.8333, 0.0, 0.1712], ["Si", 0.6667, 0.1667, 0.1712], ["Si", 0.8333, 0.5, 0.1712], ["Si", 0.0, 0.8333, 0.1712], ["Si", 0.0, 0.3333, 0.1712], ["C", 1.0, 0.5, 0.1853], ["C", 0.1667, 0.8333, 0.1853], ["C", 0.0, 0.0, 0.1853], ["C", 0.1667, 0.3333, 0.1853], ["C", 0.3333, 0.6667, 0.1853], ["C", 0.3333, 0.1667, 0.1853], ["C", 0.5, 0.5, 0.1853], ["C", 0.6667, 0.8333, 0.1853], ["C", 0.5, 1.0, 0.1853], ["C", 0.6667, 0.3333, 0.1853], ["C", 0.8333, 0.6667, 0.1853], ["C", 0.8333, 0.1667, 0.1853], ["Si", 1.0, 0.5, 0.2282], ["Si", 0.1667, 0.8333, 0.2282], ["Si", 0.0, 0.0, 0.2282], ["Si", 0.1667, 0.3333, 0.2282], ["Si", 0.3333, 0.6667, 0.2282], ["Si", 0.3333, 0.1667, 0.2282], ["Si", 0.5, 0.5, 0.2282], ["Si", 0.6667, 0.8333, 0.2282], ["Si", 0.5, 1.0, 0.2282], ["Si", 0.6667, 0.3333, 0.2282], ["Si", 0.8333, 0.6667, 0.2282], ["Si", 0.8333, 0.1667, 0.2282], ["C", 0.1667, 0.6667, 0.2425], ["C", 0.3333, 0.0, 0.2425], ["C", 0.1667, 0.1667, 0.2425], ["C", 0.3333, 0.5, 0.2425], ["C", 0.5, 0.8333, 0.2425], ["C", 0.5, 0.3333, 0.2425], ["C", 0.6667, 0.6667, 0.2425], ["C", 0.8333, 0.0, 0.2425], ["C", 0.6667, 0.1667, 0.2425], ["C", 0.8333, 0.5, 0.2425], ["C", 0.0, 0.8333, 0.2425], ["C", 0.0, 0.3333, 0.2425], ["H", 0.1667, 0.6667, 0.2668], ["H", 0.3333, 0.0, 0.2668], ["H", 0.1667, 0.1667, 0.2668], ["H", 0.3333, 0.5, 0.2668], ["H", 0.5, 0.8333, 0.2668], ["H", 0.5, 0.3333, 0.2668], ["H", 0.6667, 0.6667, 0.2668], ["H", 0.8333, 0.0, 0.2668], ["H", 0.6667, 0.1667, 0.2668], ["H", 0.8333, 0.5, 0.2668], ["H", 0.0, 0.8333, 0.2668], ["H", 0.0, 0.3333, 0.2668], ["Zr", 0.7393, 0.4721, 0.7454], ["O", 0.6575, 0.8329, 0.6587], ["Zr", 0.8259, 0.5168, 0.9311], ["O", 0.0955, 0.3602, 0.909], ["O", 0.5803, 0.9447, 0.7761], ["Zr", 0.3728, 0.3052, 0.9307], ["O", 0.8484, 0.0163, 0.7183], ["O", 0.3094, 0.1406, 0.9627], ["O", 0.5041, 0.2345, 0.9169], ["Zr", 0.4923, 0.2041, 0.6879], ["O", 0.6705, 0.3289, 0.6583], ["O", 0.4237, 0.4012, 0.8882], ["O", 0.3216, 0.6614, 0.906], ["O", 0.3388, 0.6771, 0.6585], ["O", 0.6746, 0.2015, 0.71], ["O", 0.232, 0.8978, 0.8983], ["Zr", 0.3907, 0.932, 0.8678], ["Zr", 0.3771, 0.856, 0.6858], ["Zr", 0.4059, 0.5876, 0.8703], ["O", 0.8453, 0.5619, 0.7852], ["O", 0.8619, 0.7198, 0.8422], ["O", 0.0008, 0.3163, 0.708], ["O", 0.2151, 0.8215, 0.8404], ["Zr", 0.8045, 0.3721, 0.8091], ["Zr", 0.8952, 0.9007, 0.7529], ["O", 0.5864, 0.7281, 0.9017], ["O", 0.4758, 0.4685, 0.9612], ["O", 0.1655, 0.1465, 0.9155], ["Zr", 0.7027, 0.6153, 0.8098], ["O", 0.0691, 0.9512, 0.7202], ["O", 0.9815, 0.5056, 0.8363], ["Zr", 0.7638, 0.7753, 0.8758], ["Y", 0.2317, 0.4906, 0.6929], ["O", 0.8494, 0.1778, 0.6582], ["Y", 0.2254, 0.645, 0.8176], ["O", 0.8244, 0.6731, 0.6599], ["Y", 0.0297, 0.718, 0.8685], ["O", 0.2449, 0.6959, 0.7153], ["O", 0.3304, 0.6669, 0.9639], ["Y", 0.9615, 0.331, 0.8687], ["O", 0.9928, 0.4997, 0.9638], ["Zr", 0.9954, 0.1677, 0.9339], ["O", 0.2262, 0.2859, 0.7155], ["Zr", 0.6692, 0.1566, 0.9283], ["Zr", 0.0365, 0.1453, 0.6923], ["O", 0.7617, 0.3264, 0.8976], ["O", 0.8359, 0.128, 0.906], ["O", 0.1544, 0.3176, 0.6581], ["Zr", 0.2313, 0.9883, 0.7536], ["O", 0.5456, 0.3799, 0.7177], ["O", 0.6642, 0.4063, 0.8317], ["Zr", 0.503, 0.8036, 0.9332], ["O", 0.5412, 0.8937, 0.7176], ["O", 0.0079, 0.5072, 0.658], ["Y", 0.6308, 0.671, 0.6896], ["Zr", 0.1286, 0.945, 0.93], ["O", 0.8318, 0.6528, 0.9624], ["O", 0.1835, 0.8309, 0.6598], ["O", 0.0173, 0.5759, 0.9078], ["O", 0.338, 0.1939, 0.7635], ["O", 0.9517, 0.8388, 0.9019], ["O", 0.7828, 0.9337, 0.8498], ["Zr", 0.7379, 0.9863, 0.8094], ["O", 0.277, 0.8333, 0.7708], ["O", 0.6538, 0.8266, 0.9628], ["O", 0.4927, 0.5025, 0.6591], ["O", 0.8153, 0.2014, 0.828], ["O", 0.5785, 0.493, 0.7728], ["O", 0.5197, 0.9963, 0.9619], ["O", 0.5818, 0.6167, 0.8456], ["O", 0.8858, 0.5163, 0.7128], ["O", 0.2117, 0.4776, 0.8511], ["O", 0.1575, 0.3413, 0.9626], ["O", 0.0561, 0.931, 0.7785], ["O", 0.6937, 0.3343, 0.9611], ["Zr", 0.3947, 0.754, 0.7523], ["O", 0.4303, 0.7726, 0.8472], ["Zr", 0.395, 0.3902, 0.746], ["O", 0.8329, 0.1694, 0.9627], ["O", 0.744, 0.291, 0.7662], ["O", 0.9963, 0.0029, 0.9621], ["Y", 0.9951, 0.7402, 0.6926], ["Zr", 0.7106, 0.0756, 0.7403], ["O", 0.3455, 0.1766, 0.6578], ["O", 0.3268, 0.59, 0.7803], ["O", 0.7332, 0.5531, 0.8957], ["Zr", 0.1546, 0.535, 0.9338], ["O", 0.5374, 0.971, 0.905], ["O", 0.491, 0.1376, 0.8579], ["O", 0.432, 0.5834, 0.7225], ["O", 0.3605, 0.0166, 0.7115], ["O", 0.0083, 0.0052, 0.659], ["Zr", 0.5801, 0.3436, 0.8753], ["O", 0.1558, 0.8278, 0.9626], ["Zr", 0.8567, 0.3424, 0.6846], ["O", 0.5003, 0.0251, 0.6576], ["O", 0.8645, 0.0753, 0.7736], ["O", 0.7442, 0.8035, 0.7897], ["O", 0.7976, 0.7027, 0.7283]]}, "definitions": "The barrier for holes is the channel's valence edge less the insulator's, and that for electrons is the insulator's conduction edge less the channel's. By our own rule, the glass's valence edge passes over one filled level for every 20 anions, which in oxides usually puts it 0.2 to 0.7 eV under the highest, and with nitrogen can put it further. Its conduction edge passes over up to as many empty levels that are spread over fewer than ten atoms.", "run_times": ["r²SCAN and HSE06 on the channel's crystal (8 atoms): 8 s on 16 vCPUs (Intel Xeon).", "melt, quench and vibrations of the glass with PET-MAD, 6 runs (87 atoms): 726 to 2,023 s each on 4 vCPUs (AMD EPYC, Intel Xeon).", "r²SCAN relaxation of the glass in the DFT code, 6 runs (87 atoms): 100 to 357 s each on 16 vCPUs (AMD EPYC, Intel Xeon).", "levels of the glass in the DFT code, once with HSE06 and twice with dielectric-dependent PBE0, 6 runs (87 atoms): 132 to 382 s each on 16 vCPUs (AMD EPYC).", "melt and quench of the insulator on the channel with PET-MAD, 10 runs (267 atoms): 751 to 1,616 s each on 16 vCPUs (AMD EPYC, Intel Xeon).", "r²SCAN relaxation of the stack in the DFT code, 10 runs (363 atoms): 174 to 287 s each on 16 vCPUs (AMD EPYC, Intel Xeon)."]}